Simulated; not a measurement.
{"formula": "Zr2TiN", "space_group": "Immm", "property": "Bader charges", "method": {"name": "r²SCAN, with Bader's analysis of the density", "program": "our DFT code", "known_error": "In our tests on over 100 crystals, our DFT code's and VASP's mean charges of an element differed by 0.01 e in the median, and by about 0.3 e at most, in perchlorates, where our DFT code's match a calculation with all the electrons."}, "notes": ["A Bader charge is not an oxidation state: in a salt it's usually smaller, and in an alloy it also counts how the atoms share the space.", "Our own script averages the atoms' charges, and gives any maximum of the density on a bond between two like atoms of a non-metal or metalloid to those atoms.", "Electrons between the atoms, as in an electride, count as an atom's unless the density has a maximum there."], "values": {"mean_charges_e": {"Zr": 0.79, "Ti": 0.52, "N": -2.11}, "mean_basin_volumes_Å3": {"Zr": 19.4, "Ti": 16.4, "N": 12.5}}, "structure": {"cell": {"a": 3.326, "b": 4.084, "c": 9.965}, "sites": [["Zr", "4i", 0, 0, 0.3471], ["Ti", "2a", 0, 0, 0], ["N", "2d", 0.5, 0, 0.5]], "relaxed_in": "r²SCAN", "starting_structure": "a calculated one from the Alexandria database"}, "ground_state": {"method": "r²SCAN", "program": "our DFT code", "energy_above_hull_meV_per_atom": 31, "magnetic_order": "none"}, "run_times": {"this_property": ["Our DFT code, r²SCAN single point with Bader charges (4 atoms, 3,087 k-points): 23 s on 4 vCPUs (AMD EPYC)."]}}